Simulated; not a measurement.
{"formula": "NiPtP", "space_group": "P2_1/m", "property": "Bader charges", "method": {"name": "r²SCAN, with Bader's analysis of the density", "program": "our DFT code", "known_error": "In our tests on over 100 crystals, our DFT code's and VASP's mean charges of an element differed by 0.01 e in the median, and by about 0.3 e at most, in perchlorates, where our DFT code's match a calculation with all the electrons."}, "notes": ["A Bader charge is not an oxidation state: in a salt it's usually smaller, and in an alloy it also counts how the atoms share the space.", "Our own script averages the atoms' charges, and gives any maximum of the density on a bond between two like atoms of a non-metal or metalloid to those atoms.", "Electrons between the atoms, as in an electride, count as an atom's unless the density has a maximum there.", "The values leave out spin–orbit coupling."], "structure": {"cell": {"a": 4.254, "b": 3.523, "c": 5.653, "beta": 106.38}, "sites": [["Ni", "2e", 0.1934, 0.25, 0.4362], ["Pt", "2e", 0.2109, 0.25, 0.932], ["P", "2e", 0.639, 0.25, 0.3047]], "relaxed_in": "r²SCAN", "starting_structure": "a calculated one from the Alexandria database"}, "values": {"mean_charges_e": {"Ni": 0.28, "Pt": -0.24, "P": -0.04}, "mean_basin_volumes_Å3": {"Ni": 10.4, "Pt": 17.5, "P": 12.7}}, "ground_state": {"method": "r²SCAN", "program": "our DFT code", "energy_above_hull_meV_per_atom": 79, "magnetic_order": "none"}, "run_times": {"this_property": ["Our DFT code, r²SCAN single point with Bader charges (6 atoms, 1,080 k-points): 42 s on 4 vCPUs (Intel Xeon)."]}}